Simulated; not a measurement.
{"series": "recombinative desorption, as the face changes (reaction: H* + H* → H₂(g); crystal: Ge; cover of the other sites: H; site's atoms: Ge and Sn)", "what_changes": "the face", "about": "These values are gathered from the members' own records, and the series may have further members that aren't given here. A pair of members is compared in the methods that have both. The methods disagree on it if two put it in opposite orders, each by more than any stated margin, and it's otherwise too close to tell if one is within that margin. Signs are counted likewise. A percentage is null where the mean size is within the margin. Agreement between methods doesn't show that they're right.", "quantities": [{"quantity": "the barrier from the lowest earlier minimum on the surface to the saddle, in eV", "methods_and_checks": [{"for": ["(001)-2×1, at the two atoms of one dimer (Ge–H and Sn–H)", "(110), at two bonded surface atoms (Ge–H and Sn–H)"], "about": "Plane-wave PAW DFT on slabs in the DFT code, with no zero-point terms. A learned potential proposed the structures, r²SCAN+rVV10 converged them, and any other method is a single point on those. This sort of step missed our check against measurements. Against 6 measured barriers to the desorption of H₂ from Si, Ge and diamond, and of HCl and HBr from Ge, with zero-point terms added and the lowest of our mechanisms for each, r²SCAN+rVV10 was off by 0.33 eV on average (15% of their mean size), and too high in 4. On the same structures the error was 0.34 eV (15%) in HSE06-D3(BJ), 0.43 eV (19%) in rev-vdW-DF2, 0.49 eV (21%) in RPBE. Of 8 differences over 0.3 eV between those cases, r²SCAN+rVV10 had the right sign in 8, and was off by 0.63 eV (39%) on average. Most of the references rest on desorption peaks with an assumed prefactor, and are uncertain by about 15%. The largest misses, on diamond, are each for one mechanism. RPBE has no dispersion term, so can put a state that dispersion binds, as it does a large adsorbed molecule, far too high. The methods' agreement is therefore also counted without it. A value “on a cluster” is a hybrid's on the slab, corrected to the named method on a cluster that is cut from it, and so isn't independent of that hybrid's."}, {"for": ["(111), at two neighbouring top atoms (Ge–H and Sn–H)"], "about": "Plane-wave PAW DFT on slabs in the DFT code, with no zero-point terms. A learned potential proposed the structures, r²SCAN+rVV10 converged them, and any other method is a single point on those. This sort of step missed our check against measurements. Against 6 measured barriers to the desorption of H₂ from Si, Ge and diamond, and of HCl and HBr from Ge, with zero-point terms added and the lowest of our mechanisms for each, r²SCAN+rVV10 was off by 0.33 eV on average (15% of their mean size), and too high in 4. On the same structures the error was 0.34 eV (15%) in HSE06-D3(BJ), 0.43 eV (19%) in rev-vdW-DF2, 0.49 eV (21%) in RPBE. Of 8 differences over 0.3 eV between those cases, r²SCAN+rVV10 had the right sign in 8, and was off by 0.63 eV (39%) on average. Most of the references rest on desorption peaks with an assumed prefactor, and are uncertain by about 15%. The largest misses, on diamond, are each for one mechanism. RPBE has no dispersion term, so can put a state that dispersion binds, as it does a large adsorbed molecule, far too high. The methods' agreement is therefore also counted without it."}], "members": [{"member": "(001)-2×1, at the two atoms of one dimer (Ge–H and Sn–H)", "note": "Its own record lists a doubt.", "r²SCAN+rVV10": 1.81, "HSE06-D3(BJ)": 1.85, "rev-vdW-DF2": 1.54, "RPBE": 1.59, "ωB97M-V on a cluster": 2.08}, {"member": "(110), at two bonded surface atoms (Ge–H and Sn–H)", "note": "Its own record lists a doubt.", "r²SCAN+rVV10": 1.93, "CCSD(T) on a cluster": 2.13, "HSE06-D3(BJ)": 1.98, "rev-vdW-DF2": 1.64, "RPBE": 1.68, "ωB97M-V on a cluster": 2.18}, {"member": "(111), at two neighbouring top atoms (Ge–H and Sn–H)", "r²SCAN+rVV10": 1.43, "HSE06-D3(BJ)": 1.59, "rev-vdW-DF2": 1.15, "RPBE": 1.23}], "agreement": {"margin": 0.03, "all methods but RPBE and ωB97M-V on a cluster and CCSD(T) on a cluster": {"on_each_member's_sign": {"agree": 3, "disagree": 0}, "on_each_pair's_order": {"agree": 3, "disagree": 0}}, "all methods": {"on_each_member's_sign": {"agree": 3, "disagree": 0}, "on_each_pair's_order": {"agree": 3, "disagree": 0}}, "HSE06-D3(BJ) against r²SCAN+rVV10": {"on_each_member's_sign": {"agree": 3, "disagree": 0}, "on_each_pair's_order": {"agree": 3, "disagree": 0}, "mean_difference": 0.0833, "mean_absolute_difference_as_percent_of_the_mean_size": 4.8, "mean_absolute_difference_in_changes_between_members_as_percent_of_their_mean_size": 24.0}, "rev-vdW-DF2 against r²SCAN+rVV10": {"on_each_member's_sign": {"agree": 3, "disagree": 0}, "on_each_pair's_order": {"agree": 3, "disagree": 0}, "mean_difference": -0.28, "mean_absolute_difference_as_percent_of_the_mean_size": 16.2, "mean_absolute_difference_in_changes_between_members_as_percent_of_their_mean_size": 4.0}, "RPBE against r²SCAN+rVV10": {"on_each_member's_sign": {"agree": 3, "disagree": 0}, "on_each_pair's_order": {"agree": 3, "disagree": 0}, "mean_difference": -0.223, "mean_absolute_difference_as_percent_of_the_mean_size": 13.0, "mean_absolute_difference_in_changes_between_members_as_percent_of_their_mean_size": 10.0}, "ωB97M-V on a cluster against r²SCAN+rVV10": {"on_each_member's_sign": {"agree": 2, "disagree": 0}, "on_each_pair's_order": {"agree": 1, "disagree": 0}, "mean_difference": 0.26, "mean_absolute_difference_as_percent_of_the_mean_size": 13.9, "mean_absolute_difference_in_changes_between_members_as_percent_of_their_mean_size": 16.7}}}, {"quantity": "the largest rise on the whole way from the reactants to the products, any desorption included, in eV", "methods_and_checks": [{"for": ["(001)-2×1, at the two atoms of one dimer (Ge–H and Sn–H)", "(110), at two bonded surface atoms (Ge–H and Sn–H)"], "about": "Plane-wave PAW DFT on slabs in the DFT code, with no zero-point terms. A learned potential proposed the structures, r²SCAN+rVV10 converged them, and any other method is a single point on those. This sort of step missed our check against measurements. Against 6 measured barriers to the desorption of H₂ from Si, Ge and diamond, and of HCl and HBr from Ge, with zero-point terms added and the lowest of our mechanisms for each, r²SCAN+rVV10 was off by 0.33 eV on average (15% of their mean size), and too high in 4. On the same structures the error was 0.34 eV (15%) in HSE06-D3(BJ), 0.43 eV (19%) in rev-vdW-DF2, 0.49 eV (21%) in RPBE. Of 8 differences over 0.3 eV between those cases, r²SCAN+rVV10 had the right sign in 8, and was off by 0.63 eV (39%) on average. Most of the references rest on desorption peaks with an assumed prefactor, and are uncertain by about 15%. The largest misses, on diamond, are each for one mechanism. RPBE has no dispersion term, so can put a state that dispersion binds, as it does a large adsorbed molecule, far too high. The methods' agreement is therefore also counted without it. A value “on a cluster” is a hybrid's on the slab, corrected to the named method on a cluster that is cut from it, and so isn't independent of that hybrid's."}, {"for": ["(111), at two neighbouring top atoms (Ge–H and Sn–H)"], "about": "Plane-wave PAW DFT on slabs in the DFT code, with no zero-point terms. A learned potential proposed the structures, r²SCAN+rVV10 converged them, and any other method is a single point on those. This sort of step missed our check against measurements. Against 6 measured barriers to the desorption of H₂ from Si, Ge and diamond, and of HCl and HBr from Ge, with zero-point terms added and the lowest of our mechanisms for each, r²SCAN+rVV10 was off by 0.33 eV on average (15% of their mean size), and too high in 4. On the same structures the error was 0.34 eV (15%) in HSE06-D3(BJ), 0.43 eV (19%) in rev-vdW-DF2, 0.49 eV (21%) in RPBE. Of 8 differences over 0.3 eV between those cases, r²SCAN+rVV10 had the right sign in 8, and was off by 0.63 eV (39%) on average. Most of the references rest on desorption peaks with an assumed prefactor, and are uncertain by about 15%. The largest misses, on diamond, are each for one mechanism. RPBE has no dispersion term, so can put a state that dispersion binds, as it does a large adsorbed molecule, far too high. The methods' agreement is therefore also counted without it."}], "members": [{"member": "(001)-2×1, at the two atoms of one dimer (Ge–H and Sn–H)", "note": "Its own record lists a doubt.", "r²SCAN+rVV10": 1.81, "HSE06-D3(BJ)": 1.85, "rev-vdW-DF2": 1.54, "RPBE": 1.59, "ωB97M-V on a cluster": 2.08}, {"member": "(110), at two bonded surface atoms (Ge–H and Sn–H)", "note": "Its own record lists a doubt.", "r²SCAN+rVV10": 1.93, "CCSD(T) on a cluster": 2.13, "HSE06-D3(BJ)": 1.98, "rev-vdW-DF2": 1.64, "RPBE": 1.68, "ωB97M-V on a cluster": 2.18}, {"member": "(111), at two neighbouring top atoms (Ge–H and Sn–H)", "r²SCAN+rVV10": 1.43, "HSE06-D3(BJ)": 1.59, "rev-vdW-DF2": 1.15, "RPBE": 1.23}], "agreement": {"margin": 0.03, "all methods but RPBE and ωB97M-V on a cluster and CCSD(T) on a cluster": {"on_each_member's_sign": {"agree": 3, "disagree": 0}, "on_each_pair's_order": {"agree": 3, "disagree": 0}}, "all methods": {"on_each_member's_sign": {"agree": 3, "disagree": 0}, "on_each_pair's_order": {"agree": 3, "disagree": 0}}, "HSE06-D3(BJ) against r²SCAN+rVV10": {"on_each_member's_sign": {"agree": 3, "disagree": 0}, "on_each_pair's_order": {"agree": 3, "disagree": 0}, "mean_difference": 0.0833, "mean_absolute_difference_as_percent_of_the_mean_size": 4.8, "mean_absolute_difference_in_changes_between_members_as_percent_of_their_mean_size": 24.0}, "rev-vdW-DF2 against r²SCAN+rVV10": {"on_each_member's_sign": {"agree": 3, "disagree": 0}, "on_each_pair's_order": {"agree": 3, "disagree": 0}, "mean_difference": -0.28, "mean_absolute_difference_as_percent_of_the_mean_size": 16.2, "mean_absolute_difference_in_changes_between_members_as_percent_of_their_mean_size": 4.0}, "RPBE against r²SCAN+rVV10": {"on_each_member's_sign": {"agree": 3, "disagree": 0}, "on_each_pair's_order": {"agree": 3, "disagree": 0}, "mean_difference": -0.223, "mean_absolute_difference_as_percent_of_the_mean_size": 13.0, "mean_absolute_difference_in_changes_between_members_as_percent_of_their_mean_size": 10.0}, "ωB97M-V on a cluster against r²SCAN+rVV10": {"on_each_member's_sign": {"agree": 2, "disagree": 0}, "on_each_pair's_order": {"agree": 1, "disagree": 0}, "mean_difference": 0.26, "mean_absolute_difference_as_percent_of_the_mean_size": 13.9, "mean_absolute_difference_in_changes_between_members_as_percent_of_their_mean_size": 16.7}}}, {"quantity": "the reaction energy, in eV", "methods_and_checks": [{"for": ["(001)-2×1, at the two atoms of one dimer (Ge–H and Sn–H)", "(110), at two bonded surface atoms (Ge–H and Sn–H)"], "about": "Plane-wave PAW DFT on slabs in the DFT code, with no zero-point terms. A learned potential proposed the structures, r²SCAN+rVV10 converged them, and any other method is a single point on those. This sort of step missed our check against measurements. Against 6 measured barriers to the desorption of H₂ from Si, Ge and diamond, and of HCl and HBr from Ge, with zero-point terms added and the lowest of our mechanisms for each, r²SCAN+rVV10 was off by 0.33 eV on average (15% of their mean size), and too high in 4. On the same structures the error was 0.34 eV (15%) in HSE06-D3(BJ), 0.43 eV (19%) in rev-vdW-DF2, 0.49 eV (21%) in RPBE. Of 8 differences over 0.3 eV between those cases, r²SCAN+rVV10 had the right sign in 8, and was off by 0.63 eV (39%) on average. Most of the references rest on desorption peaks with an assumed prefactor, and are uncertain by about 15%. The largest misses, on diamond, are each for one mechanism. RPBE has no dispersion term, so can put a state that dispersion binds, as it does a large adsorbed molecule, far too high. The methods' agreement is therefore also counted without it. A value “on a cluster” is a hybrid's on the slab, corrected to the named method on a cluster that is cut from it, and so isn't independent of that hybrid's."}, {"for": ["(111), at two neighbouring top atoms (Ge–H and Sn–H)"], "about": "Plane-wave PAW DFT on slabs in the DFT code, with no zero-point terms. A learned potential proposed the structures, r²SCAN+rVV10 converged them, and any other method is a single point on those. This sort of step missed our check against measurements. Against 6 measured barriers to the desorption of H₂ from Si, Ge and diamond, and of HCl and HBr from Ge, with zero-point terms added and the lowest of our mechanisms for each, r²SCAN+rVV10 was off by 0.33 eV on average (15% of their mean size), and too high in 4. On the same structures the error was 0.34 eV (15%) in HSE06-D3(BJ), 0.43 eV (19%) in rev-vdW-DF2, 0.49 eV (21%) in RPBE. Of 8 differences over 0.3 eV between those cases, r²SCAN+rVV10 had the right sign in 8, and was off by 0.63 eV (39%) on average. Most of the references rest on desorption peaks with an assumed prefactor, and are uncertain by about 15%. The largest misses, on diamond, are each for one mechanism. RPBE has no dispersion term, so can put a state that dispersion binds, as it does a large adsorbed molecule, far too high. The methods' agreement is therefore also counted without it."}], "members": [{"member": "(001)-2×1, at the two atoms of one dimer (Ge–H and Sn–H)", "note": "Its own record lists a doubt.", "r²SCAN+rVV10": 1.03, "HSE06-D3(BJ)": 1.04, "rev-vdW-DF2": 0.6, "RPBE": 0.49, "ωB97M-V on a cluster": 1.17}, {"member": "(110), at two bonded surface atoms (Ge–H and Sn–H)", "note": "Its own record lists a doubt.", "r²SCAN+rVV10": 0.96, "CCSD(T) on a cluster": 1.02, "HSE06-D3(BJ)": 1.01, "rev-vdW-DF2": 0.52, "RPBE": 0.38, "ωB97M-V on a cluster": 1.14}, {"member": "(111), at two neighbouring top atoms (Ge–H and Sn–H)", "r²SCAN+rVV10": 1.21, "HSE06-D3(BJ)": 1.28, "rev-vdW-DF2": 0.74, "RPBE": 0.63}], "agreement": {"margin": 0.03, "all methods but RPBE and ωB97M-V on a cluster and CCSD(T) on a cluster": {"on_each_member's_sign": {"agree": 3, "disagree": 0}, "on_each_pair's_order": {"agree": 2, "disagree": 0, "too_close_to_tell": 1}}, "all methods": {"on_each_member's_sign": {"agree": 3, "disagree": 0}, "on_each_pair's_order": {"agree": 2, "disagree": 0, "too_close_to_tell": 1}}, "HSE06-D3(BJ) against r²SCAN+rVV10": {"on_each_member's_sign": {"agree": 3, "disagree": 0}, "on_each_pair's_order": {"agree": 2, "disagree": 0, "too_close_to_tell": 1}, "mean_difference": 0.0433, "mean_absolute_difference_as_percent_of_the_mean_size": 4.1, "mean_absolute_difference_in_changes_between_members_as_percent_of_their_mean_size": 24.0}, "rev-vdW-DF2 against r²SCAN+rVV10": {"on_each_member's_sign": {"agree": 3, "disagree": 0}, "on_each_pair's_order": {"agree": 3, "disagree": 0}, "mean_difference": -0.447, "mean_absolute_difference_as_percent_of_the_mean_size": 41.9, "mean_absolute_difference_in_changes_between_members_as_percent_of_their_mean_size": 16.0}, "RPBE against r²SCAN+rVV10": {"on_each_member's_sign": {"agree": 3, "disagree": 0}, "on_each_pair's_order": {"agree": 3, "disagree": 0}, "mean_difference": -0.567, "mean_absolute_difference_as_percent_of_the_mean_size": 53.1, "mean_absolute_difference_in_changes_between_members_as_percent_of_their_mean_size": 16.0}, "ωB97M-V on a cluster against r²SCAN+rVV10": {"on_each_member's_sign": {"agree": 2, "disagree": 0}, "on_each_pair's_order": {"agree": 0, "disagree": 0, "too_close_to_tell": 1}, "mean_difference": 0.16, "mean_absolute_difference_as_percent_of_the_mean_size": 16.1, "mean_absolute_difference_in_changes_between_members_as_percent_of_their_mean_size": 57.1}}}]}